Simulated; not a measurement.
{"material": "amorphous Sn₅₃Ga₂₅In₂₂ oxide", "nominal_atomic_percent": {"Ga": 9.04, "In": 7.96, "O": 63.83, "Sn": 19.17}, "how_its_cells_were_made": "The learned potential PET-MAD-S 1.6 cooled 6 melts of about 100 atoms (starting temperature 3500 to 4400 K) at 78 to 97 K/ps, with its pressure corrected to DFT's, to 45% of their starting temperature, and then to 300 K in a few ps. VASP, in r²SCAN+rVV10 without spin, then relaxed each glass's atoms and volume at 0 K. Springs kept the hot anions from pairing. So fast a quench leaves more disorder than a real glass has, and the composition may really crystallise or unmix.", "cell": "Number 2 of 6. One cell's values scatter about the glass's.", "atoms_in_the_cell": {"Ga": 9, "In": 9, "O": 65, "Sn": 19}, "structure": {"method": "A learned potential's quench, last relaxed in r²SCAN+rVV10 by our DFT code.", "cubic_cell_side_angstrom": 10.815, "positions_angstrom": {"Ga": [[8.21, 6.88, 4.75], [4.94, 8.31, 9.16], [5.34, 6.47, 6.27], [10.57, 1.75, 3.59], [8.33, 9.13, 1.83], [7.25, 6.46, 0.23], [1.73, 5.05, 7.64], [9.79, 6.86, 10.35], [1.15, 0.26, 6.63]], "In": [[9.25, 5.35, 7.89], [3.76, 10.81, 9.02], [0.4, 7.39, 2.31], [5.92, 3.47, 1.75], [5.62, 8.4, 3.65], [7.3, 0.6, 4.01], [1.2, 10.81, 0.3], [2.35, 7.87, 5.77], [3.57, 7.84, 1.04]], "O": [[0.15, 5.15, 6.63], [10.19, 7.12, 8.55], [8.58, 10.54, 0.36], [8.33, 9.28, 8.26], [1.69, 3.0, 7.42], [5.33, 1.02, 3.35], [7.21, 5.27, 1.62], [2.99, 0.73, 6.9], [2.81, 1.15, 3.85], [6.74, 9.92, 2.33], [7.15, 2.94, 3.29], [5.46, 9.65, 8.0], [4.81, 1.74, 8.78], [1.2, 3.14, 3.57], [1.17, 8.36, 4.1], [8.33, 5.78, 9.72], [10.35, 1.43, 10.46], [5.66, 7.02, 10.39], [4.24, 7.29, 5.0], [9.81, 3.03, 2.18], [8.46, 10.11, 5.41], [5.32, 5.0, 5.14], [3.56, 4.6, 7.92], [1.96, 1.06, 9.45], [7.57, 7.79, 3.32], [2.98, 8.88, 9.08], [10.41, 0.84, 7.55], [10.09, 2.77, 5.17], [6.22, 1.47, 0.66], [7.46, 1.81, 5.75], [6.13, 4.12, 8.37], [0.1, 9.67, 9.7], [5.12, 3.84, 10.72], [3.29, 6.14, 10.47], [3.98, 3.8, 2.69], [0.91, 0.83, 2.23], [4.05, 9.41, 2.6], [7.88, 1.36, 8.55], [3.09, 9.75, 5.07], [9.91, 8.97, 2.81], [2.19, 6.22, 2.14], [2.28, 5.46, 4.99], [4.71, 9.54, 10.75], [10.41, 5.73, 3.55], [0.45, 0.16, 4.81], [4.82, 2.41, 5.78], [9.05, 0.74, 2.91], [4.82, 6.76, 2.44], [9.66, 7.48, 5.62], [7.96, 3.14, 0.12], [3.32, 0.94, 1.07], [8.03, 5.13, 4.26], [8.51, 7.79, 0.57], [5.87, 10.05, 5.24], [1.75, 9.11, 1.52], [2.1, 6.87, 7.55], [0.88, 7.28, 10.65], [8.09, 4.14, 6.67], [6.91, 7.46, 6.07], [0.99, 4.71, 9.35], [0.9, 9.23, 6.85], [1.72, 3.34, 0.59], [4.96, 6.82, 7.99], [9.84, 3.34, 8.44], [10.28, 5.67, 1.02]], "Sn": [[4.82, 5.3, 9.38], [2.09, 10.13, 3.31], [6.51, 2.59, 9.62], [8.96, 4.78, 2.44], [0.47, 4.48, 4.83], [5.09, 0.05, 1.51], [6.82, 3.66, 5.15], [9.26, 10.73, 9.21], [2.51, 2.4, 2.23], [0.72, 2.67, 9.3], [3.74, 5.58, 3.63], [1.57, 5.34, 0.36], [7.08, 9.41, 6.78], [9.03, 2.29, 6.93], [1.08, 8.18, 8.7], [8.8, 1.63, 1.07], [3.7, 2.68, 7.39], [10.18, 9.21, 4.89], [4.29, 0.57, 5.08]]}}, "density": {"method": "The volume that VASP's r²SCAN+rVV10 gave after the learned potential's quench.", "known_error": "It was 4% from the measured density (root mean square) in 45 oxide glasses and dense films.", "g_per_cm3": 6.51}, "thermal_conductivity": {"method": "Calculated by the harmonic theory of Allen and Feldman, in r²SCAN+rVV10 without spin, by our plane-wave PAW DFT code. That relaxed the cell's atoms again at its volume, to 0.003 eV/Å, and found its force constants by perturbation theory, at 500 eV and Γ. They were interpolated to 4×4×4 wavevectors, with the long-ranged forces of the Born charges. A mode's diffusivity sums its couplings to the others by the heat flux, and we gave that sum's delta function a Gaussian's standard deviation of 1 meV, which is four spacings of the lower half of the modes. The modes have Bose–Einstein statistics, and the structure is frozen at every temperature. Anharmonicity, the long free paths of sound waves, any electrons' heat and a film's interfaces are left out.", "known_error": "It usually reads low, and it failed its check on films. For about 55 bulk oxide glasses at room temperature, it gave a median 0.8 of the measured value, and 0.65 to 1.1 for eight in ten. About a quarter of those were measured as diffusivities, which we multiplied by our own heat capacities. For 19 oxide and nitride films the median was 0.8 too, but that range was 0.5 to 1.6, and it predicted the changes between one laboratory's films no better than assuming none. In–Zn and In–Ga–Zn oxides read 0.45 to 0.75, and no oxide of Hf or Zr could be checked. Other temperatures are nearly unchecked, and the cold values can be much lower still, as Si₃N₄'s was at 100 K.", "at_300_k_w_per_m_k": 0.833, "along_x_y_and_z_at_300_k_w_per_m_k": [0.84, 0.855, 0.803], "by_temperature_w_per_m_k": {"100 K": 0.448, "150 K": 0.602, "200 K": 0.708, "250 K": 0.781, "300 K": 0.833, "400 K": 0.896, "500 K": 0.931, "600 K": 0.951}}, "dielectric_response": {"method": "Perturbation theory in r²SCAN+rVV10 by our DFT code, on a shifted 2×2×2 mesh, with the ions' part from the harmonic modes at Γ. One soft mode can dominate that part in a cell.", "known_error": "These weren't themselves checked against measurements. In 356 oxide cells both constants were a median 2% above those of a method in VASP, whose static constant erred by about 25% against measured oxides. That one was 1.6 to 1.8 times too high for five of nine films with much La or Zr, and only 0.4 to 0.6 of the four highest measured constants, those of Nb₂O₅, SrTa₂O₆, LaLuO₃ and a bismuth borate.", "electronic_dielectric_constant": 4.31, "static_dielectric_constant": 18.7, "mean_born_charges_e": {"Ga": 3.09, "In": 3.38, "O": -2.09, "Sn": 4.08}}, "run_times": ["r²SCAN+rVV10 relaxation, perturbation theory with a field and Allen–Feldman sums in our DFT code (102 atoms): 741 s on 16 vCPUs (Intel Xeon)."]}